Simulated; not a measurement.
{"formula": "RbGaI2", "space_group": "R-3m", "property": "refractive index and optical absorption", "method": {"name": "r²SCAN+rVV10 by independent particles, moved to HSE06's gap, without excitons, local fields, phonons or spin–orbit coupling", "program": "dft", "known_error": "In our tests on 54 crystals with direct gaps over 1.2 eV, it missed the refractive index measured below the gap by 3% on average, while Abbe numbers were about a quarter too high, and absorption near the edge was often only half the measured."}, "notes": ["If p, d or f levels of I form a band edge, spin–orbit coupling mixes them, which can brighten a weak or forbidden transition, though not one that parity forbids, and can shrink the spread between polarisations.", "The onsets share the error of HSE06's gap. In our tests on 31 oxides and halides of Zn, Cd, Ga, In, Ge, Sn or Sb, HSE06's gap was nearly always narrower than the measured one, by 0.55 eV on average.", "Coordinates of k are in the reciprocal axes of the conventional cell.", "The remaining notes are on the crystal's structure and ground state.", "The gap of a halide in r²SCAN+rVV10 is typically 25 to 35% too narrow, by our tests."], "caution": "Some of these results are doubtful; see the notes after them.", "structure": {"cell": {"a": 4.868, "c": 24.285}, "sites": [["Rb", "3a", 0, 0, 0], ["Ga", "3b", 0, 0, 0.5], ["I", "6c", 0, 0, 0.2404]], "relaxed_in": "r²SCAN+rVV10", "starting_structure": "a calculated one from the Alexandria database"}, "values": {"refractive_index_at_long_wavelengths": 2.08, "electronic_permittivity": 4.32, "refractive_index_at_589_nm": 2.18, "refractive_index_at_589_nm_by_polarisation": {"across c": 2.2, "along c": 2.14}, "birefringence_at_long_wavelengths": 0.047, "birefringence_at_589_nm": 0.06, "abbe_number": 14, "onset_of_direct_absorption_at_1_per_μm_eV": 3.7, "onset_above_band_gap_eV": 0.3, "onset_of_direct_absorption_at_10_per_μm_eV": 4.09, "direct_absorption_at_589_nm_per_μm": 0, "efficiency_of_an_ideal_solar_cell_0.5_μm_thick_by_direct_absorption_percent": 0.6}, "ground_state": {"method": "r²SCAN+rVV10", "program": "dft", "energy_above_hull_meV_per_atom": 130, "magnetic_order": "none"}, "notes_on_the_results": {"notes": ["Every transition is moved up by 0.47 eV, which makes the least direct gap 3.56 eV, as in HSE06. The band gap in HSE06 is 3.40 eV, and without phonons nothing is absorbed between the two.", "The transition across r²SCAN+rVV10's least direct gap, at the zone-boundary point k = (0, 0, 1.5), is weak: its Kane energy 2|p|²/m is 0.80 eV, as a mean over polarisations (0.00 across c and 2.4 along c). The first transition at that point whose mean Kane energy is 1 eV or more lies 0.88 eV higher.", "Some polarisation reaches 1 per μm at 3.59 eV, and at 3.84 eV all of them do, a spread of 0.26 eV. By axis, it is first reached at 3.84 eV across c and 3.59 eV along c.", "Up to 11 eV, the mean ε₂, smoothed by 0.1 eV, has peaks of 11 at 5.3 eV, 8.4 at 6.1 eV and 2.8 at 9.3 eV.", "Spin–orbit coupling, which is left out, narrows the least direct gap by 0.12 eV, and may move the onsets by as much."]}, "run_times": {"this_property": ["HSE06 single point with band energies (4 atoms, 64 k-points, bands at 4 k-points): 14 s on 16 vCPUs (Intel Xeon).", "r²SCAN+rVV10 single point with independent-particle optics (4 atoms, 108 k-points, 57 bands, k·p interpolation between the k-points): 21 s on 4 vCPUs (Intel Xeon).", "r²SCAN+rVV10 single point with independent-particle optics (4 atoms, 108 k-points, 1 k-point for the optics, 12 empty bands): 14 s on 4 vCPUs (Intel Xeon).", "Together these used 6.1 vCPU-minutes."]}}